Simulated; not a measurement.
{"what": "The least recoil energy that knocks O off a surface, as in sputtering and in the ion step of plasma atomic layer etching", "surface": "bare W(110), then modified (added O: 4 in the cell, or 4.7 per nm²)", "kick": "It's given to the O atom, along the outward normal.", "series": "Other records change the material, its ending, the modifier, its coverage, the kicked atoms or the angle.", "method": "Born–Oppenheimer molecular dynamics in plane-wave PAW DFT, with r²SCAN in VASP, a cutoff of 400 eV and no dipole correction. It has a shifted 2×2 mesh, Gaussian smearing of 0.2 eV, whose free energy it follows, and the PAW files O and W.", "search": "The kicked atoms are given one common velocity, and the rest start still, at 0 K. Velocity Verlet moves them on VASP's forces, with no thermostat and a time step that keeps each move under about 0.1 Å. As bonds stretch, the electrons are solved again from spin-polarised starts, and a lower state is taken. A trial near the threshold then goes back to about where that state became the lower. The energy that it still gains is added to the outward motion of the kicked atoms and their ligands. A trial ends once the leading atom has turned back, or has come clear, with whatever it carries, by 2.5 Å more than the covalent radii's sum and at least 4 Å, or by 0.8 Å less once it's over the whole slab and pulled by under 0.2 eV/Å. One that does neither in 1.6 ps or 700 steps, or that nears the slab's next image, counts as not leaving. One that is clear counts as leaving if it has energy to spare. That is its kinetic energy along the normal, less the binding that remains and the numerical drift of the total energy, of which a hot molecule, or one with atoms that weren't kicked, is charged only its rise's share. The binding comes from the slab and the fragment calculated apart, each neutral and as it stands. Kicks are tried until one that takes it off and one that doesn't lie within 6%. That assumes that a stronger kick never does less, which can fail where the atom runs into others or can take them with it. Where that seemed likely, a weaker kick was tried too.", "limits": "This is one site and one direction, and counts only the first flight. What leaves is taken to be neutral, and the electrons stay in their lowest state that was found. Their total spin is free to change, which a real flight may be too quick for, and would then cost more. There are no vibrations, which would spread the threshold, and no spin–orbit coupling, which would lower it for a heavy open-shell atom. It isn't the ion energy at which sputtering begins, since an ion passes on only part of its energy, and that has to be turned outwards.", "check_against_measurements": "Three thresholds in r²SCAN were checked against electron-beam damage. A threshold's largest part is the energy to free an atom, which was checked by 24 elements' cohesive energies, without zero-point or spin–orbit terms. In r²SCAN those are a mean of 0.36 eV (6%) off, and the differences between elements 0.51 eV (25%), of which 94% have the right sign. The three thresholds meet the marks that were set beforehand, but those differences miss theirs, of 20%, so a comparison between elemental solids is rough. Its bonds to other elements weren't checked.", "slab": "W₆₀O₄, over 85 Å². The slab was cut from the bulk crystal, with 5 atomic layers. The lowest 2 are held at the bulk's places. The modified layer is the lowest, in r²SCAN+rVV10 in our DFT code, of those that learned potentials proposed after 7,914 trial structures. A plasma leaves a layer that is less ordered, and often thicker. Its lattice is r²SCAN+rVV10's, from our DFT code. Its free atoms were relaxed in r²SCAN in VASP, to a largest force of 0.03 eV/Å.", "threshold_in_r²SCAN": {"eV": 7.57, "between_eV": [7.373, 7.779], "found": "where the spare energy vanishes, by interpolation", "the_O_leaves_just_above_it_as": "O", "ratio_to_the_frozen_removal_energy": 1.02}, "the_kicked_atoms": {"about": "In r²SCAN, before the kick. Bonds are judged by distance, up to 1.25 times the covalent radii's sum, but none is counted between a compound's cations, and only one for an H on a non-metal. Bader's charges scatter by about 0.1 e between like atoms.", "kicked_mass_Da": 16.0, "depth_of_the_O_under_the_highest_atom_Å": 0.01, "bonds_to_the_rest_Å": {"O–W": [2.04, 2.05, 2.11]}, "Bader_charges_e": {"the_kicked_O": -1.06, "mean_of_the_atoms_that_hold_it": {"W": 0.38}}}, "frozen_removal_energy": {"about": "The energy to take the kicked atoms far away with every atom frozen, theirs and the slab's, as single points on the r²SCAN structure. The slab and the free atoms are each neutral, and each the lowest that a few starting spins led to. The other methods start from r²SCAN's electronic states, and only rVV10 has long-range dispersion. Nothing relaxes, so it's more than a desorption energy.", "eV": {"r²SCAN": 7.44, "r²SCAN+rVV10": 7.54, "PBEsol": 8.01, "RPBE": 6.92}, "the_methods": "agree that it costs energy", "spread_eV": 1.09, "spread_%_of_r²SCAN's": 14.7, "moments_in_r²SCAN_μB": {"free O": 2, "the slab that is left": 0.0}}, "trials_in_r²SCAN": [{"kick_eV": 7.373, "outcome": "O comes clear, but would fall back", "after_fs": 107, "steps_calculated": 49, "highest_rise_Å": 2.9, "kinetic_energy_along_the_normal_eV": 0.02, "binding_that_remains_eV": 0.14, "spare_eV": -0.21, "gained_by_changes_of_spin_state_eV": 0.01, "drift_of_the_total_energy_%_of_the_kick": 1.2}, {"kick_eV": 7.779, "outcome": "O leaves", "after_fs": 61, "steps_calculated": 35, "highest_rise_Å": 2.76, "kinetic_energy_along_the_normal_eV": 0.5, "spare_eV": 0.22, "drift_of_the_total_energy_%_of_the_kick": 0.6}, {"kick_eV": 10.72, "outcome": "O leaves", "after_fs": 37, "steps_calculated": 33, "highest_rise_Å": 2.94, "kinetic_energy_along_the_normal_eV": 3.45, "spare_eV": 3.2, "drift_of_the_total_energy_%_of_the_kick": 0.6}], "the_slowest_flight_that_left": {"about": "In r²SCAN, after the kick of 7.779 eV. The rise, the kinetic energy and the pull are along the normal, for the centre of mass of the kicked atoms with any ligands that hung on them, less any that have broken away. Their moment is that within the PAW spheres, which hold only part of it.", "columns": ["fs", "rise_Å", "kinetic_energy_eV", "the_cell's_potential_energy_eV", "pull_back_eV_per_Å", "moment_μB"], "rows": [[5.76, 0.54, 6.12, 1.67, 5.11, 0.0], [12.83, 1.06, 3.31, 4.47, 5.07, 0.0], [22.98, 1.58, 1.55, 6.19, 1.98, 1.08], [34.59, 2.02, 0.92, 6.8, 1.04, 1.27], [52.06, 2.53, 0.57, 7.12, 0.42, 1.39]], "hardest_pull_eV_per_Å": 5.46, "at_a_rise_of_Å": 0.71, "as_O_comes_clear": {"angle_from_the_normal_deg": 5, "kinetic_energy_of_its_sideways_motion_eV": 0.0, "kinetic_energy_of_the_slab_eV": 0.13, "largest_move_of_an_atom_of_the_slab_Å": 0.08}}, "least_energy_of_a_particle_that_could_give_the_kick": {"about": "By the kinematics of one elastic head-on collision, from the r²SCAN threshold. They hold only for one direct hit from behind the atom, as by an electron that has crossed a thin foil, and aren't thresholds for a plasma's ions.", "an_ion_eV": {"He": 11.8, "Ne": 7.67, "Ar": 9.27, "Kr": 14.1, "Xe": 19.5}, "an_electron_keV": 52.5}, "tests_of_the_method": {"The frozen removal energy in r²SCAN on a shifted 4×4 mesh": {"eV": 7.44, "difference_eV": 0.0, "difference_%": 0.0}, "The frozen removal energy in r²SCAN with harder or semicore PAW files at 600 eV": {"eV": 7.44, "difference_eV": 0.0, "difference_%": 0.1}}, "structure": {"about": "In Å, with atoms counted from 0.", "cell": [[10.485, 0.0, 0.0], [-3.813, 8.088, 0.0], [0.0, 0.0, 24.1]], "symbols": ["W", "W", "W", "W", "W", "W", "W", "W", "W", "W", "W", "W", "W", "W", "W", "W", "W", "W", "W", "W", "W", "W", "W", "W", "W", "W", "W", "W", "W", "W", "W", "W", "W", "W", "W", "W", "W", "W", "W", "W", "W", "W", "W", "W", "W", "W", "W", "W", "W", "W", "W", "W", "W", "W", "W", "W", "W", "W", "W", "W", "O", "O", "O", "O"], "positions": [[-0.477, 4.718, 2.0], [0.0, 7.414, 2.0], [1.43, 0.674, 2.0], [1.906, 3.37, 2.0], [2.383, 6.066, 2.0], [4.289, 2.022, 2.0], [4.766, 4.718, 2.0], [5.242, 7.414, 2.0], [6.672, 0.674, 2.0], [7.149, 3.37, 2.0], [-2.86, 6.066, 2.0], [-0.953, 2.022, 2.0], [0.953, 5.392, 4.235], [5.242, 0.0, 4.235], [2.86, 1.348, 4.235], [3.336, 4.044, 4.235], [3.813, 6.74, 4.235], [5.719, 2.696, 4.235], [6.196, 5.392, 4.235], [0.0, 0.0, 4.235], [8.102, 1.348, 4.235], [-1.906, 4.044, 4.235], [-1.43, 6.74, 4.235], [0.477, 2.696, 4.235], [2.387, 6.067, 6.475], [6.671, 0.681, 6.466], [4.288, 2.017, 6.478], [4.774, 4.706, 6.461], [5.242, 7.412, 6.47], [7.154, 3.369, 6.472], [-2.858, 6.078, 6.463], [1.434, 0.678, 6.473], [-0.949, 2.009, 6.459], [-0.478, 4.713, 6.471], [0.007, 7.403, 6.456], [1.905, 3.378, 6.467], [3.823, 6.724, 8.67], [8.113, 1.333, 8.727], [5.73, 2.672, 8.721], [6.196, 5.383, 8.715], [0.006, -0.011, 8.703], [-1.904, 4.019, 8.662], [-1.422, 6.729, 8.703], [2.868, 1.323, 8.678], [0.47, 2.689, 8.721], [0.947, 5.383, 8.71], [5.243, -0.014, 8.737], [3.35, 4.037, 8.71], [5.239, 7.408, 10.921], [-0.987, 2.088, 10.867], [7.168, 3.353, 10.92], [-2.77, 5.959, 10.781], [1.44, 0.651, 10.916], [-0.472, 4.709, 10.922], [-0.018, 7.459, 10.947], [4.262, 2.053, 10.929], [1.96, 3.259, 10.804], [2.429, 5.976, 10.896], [6.697, 0.5, 10.883], [4.763, 4.778, 10.862], [0.761, 5.857, 12.08], [5.485, 3.273, 12.064], [1.232, 8.659, 12.095], [-0.256, 0.524, 12.06]], "held_atoms": [0, 1, 2, 3, 4, 5, 6, 7, 8, 9, 10, 11, 12, 13, 14, 15, 16, 17, 18, 19, 20, 21, 22, 23], "kicked_atoms": [60], "direction_of_the_kick": [0, 0, 1], "moves_of_over_0.2_Å_by_the_end_of_the_trial_at_7.779_eV": {"O 60": [-0.09, -0.03, 2.76]}}, "run_times": ["r²SCAN relaxation in VASP (64 atoms): 1,601 s on 32 vCPUs (AMD EPYC).", "single point in VASP (r²SCAN), 9 runs (63 to 64 atoms): 247 to 1,329 s each on 32 vCPUs (AMD EPYC, Intel Xeon).", "single points of a free atom or molecule in VASP, in several spin states (r²SCAN), 2 runs (1 atoms): 37 to 46 s each on 16 vCPUs (AMD EPYC).", "a leg of a r²SCAN trajectory in VASP, 7 runs (64 atoms): 4,276 to 7,382 s each on 32 vCPUs (AMD EPYC, Intel Xeon).", "single points in VASP (r²SCAN, r²SCAN+rVV10, PBEsol, RPBE), 2 runs (63 to 64 atoms): 366 to 664 s each on 32 vCPUs (AMD EPYC).", "single points of a free atom or molecule in VASP, in several spin states (r²SCAN, r²SCAN+rVV10, PBEsol, RPBE) (1 atoms): 45 s on 16 vCPUs (AMD EPYC).", "r²SCAN single point in VASP, with Bader's charges by critic2 (64 atoms): 307 s on 32 vCPUs (AMD EPYC)."]}